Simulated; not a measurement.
{"formula": "LaTiTaGe2", "space_group": "I-4m2", "property": "electric field gradients and quadrupole couplings", "method": {"name": "r²SCAN", "program": "dft", "known_error": "In our tests on 74 crystals, 83 quadrupole couplings of various elements lay typically 10% from the measured ones, and within 25% four times in five, though small ones can be far off."}, "notes": ["The gradients are for atoms at rest. Vzz is the tensor's principal value of largest size. A coupling is the size of eQVzz/h, for the isotope's tabulated quadrupole moment Q (Stone, IAEA, INDC(NDS)-0833, 2021).", "Spin–orbit coupling is left out, which can move the gradients at and beside Ta. In our tests it moved some heavy elements' by next to nothing, and Bi's in Bi₂Se₃ by over half."], "caution": "Some of these results are doubtful; see the notes after them.", "structure": {"cell": {"a": 4.131, "c": 12.123}, "sites": [["La", "2a", 0, 0, 0], ["Ti", "2c", 0, 0.5, 0.25], ["Ta", "2d", 0, 0.5, 0.75], ["Ge", "4e", 0, 0, 0.3886]], "relaxed_in": "r²SCAN", "starting_structure": "a calculated one from the Alexandria database"}, "values": {"sites": {"La": {"Vzz_1e21_V_per_m2": -9.93, "asymmetry": 0.0, "Vzz_axis": "along c", "isotope": "139La", "quadrupole_coupling_size_MHz": 49.5, "highest_NQR_line_MHz": 10.6}, "Ti": {"Vzz_1e21_V_per_m2": 2.92, "asymmetry": 0.0, "isotope": "49Ti", "quadrupole_coupling_size_MHz": 17.5, "highest_NQR_line_MHz": 3.74}, "Ta": {"Vzz_1e21_V_per_m2": 2.15, "asymmetry": 0.0, "isotope": "181Ta", "quadrupole_coupling_size_MHz": 165, "highest_NQR_line_MHz": 35.3}, "Ge": {"Vzz_1e21_V_per_m2": 9.96, "asymmetry": 0.1, "isotope": "73Ge", "quadrupole_coupling_size_MHz": 47.2, "highest_NQR_line_MHz": 7.86}}}, "ground_state": {"method": "r²SCAN", "program": "dft", "energy_above_hull_meV_per_atom": 68, "magnetic_order": "none"}, "notes_on_the_results": {"notes": ["At Ti, Ta and Ge, a coarser mesh of k-points may change the gradient by up to a quarter, or by 0.04 × 10²¹ V/m² where it is small."]}, "run_times": {"this_property": ["r²SCAN single point with electric field gradients, 2 runs (5 atoms): 51 s (1,944 k-points) and 93 s (4,000 k-points) on 4 vCPUs (Intel Xeon)."]}}